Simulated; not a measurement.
{"formula": "NbCuGa", "space_group": "Amm2", "property": "relaxed structure and formation energy", "method": {"name": "r²SCAN", "program": "dft", "known_error": "On alloys and other crystals with few anions or none in our tests, it missed measured formation enthalpies by 0.05 eV per atom and volumes by 1.5% on average. Its competing phases and elements may have used any of our builds. Put on one zero, their energies agreed within 0.13 meV per atom in nine of ten, but about one magnetic run in fifty ended in another state."}, "notes": ["A learned potential took the relaxation's first steps, and DFT finished it. No distortion of lower symmetry was looked for, except any that an order of spins or orbitals brings, so the crystal may be unstable against one.", "The hull is built from a list of measured and predicted phases of these elements, in the same method. Most of those were relaxed by a learned potential and then loosely by DFT, which in a few left the potential's cell as it was.", "In our tests the cohesive energies of 22 transition metals missed by 0.4 eV per atom on average, and a compound carries its elements' errors in proportion.", "The states at the Fermi level are averaged over about 0.1 eV.", "A label such as Nb1 counts that element's sites, in the structure's order.", "The formation energy is relative to bcc Nb, fcc Cu and α-Ga.", "The relaxed crystal is itself among the listed phases, one from the Materials Project."], "values": {"formation_energy_eV_per_atom": -0.27, "energy_above_hull_meV_per_atom": 51, "cohesive_energy_eV_per_atom": 4.66, "band_gap_eV": 0.0, "states_at_fermi_level_per_eV_per_atom": 0.36, "unenhanced_sommerfeld_coefficient_mJ_per_K2_per_mol_of_atoms": 0.85, "density_g_per_cm3": 8.72, "volume_Å3_per_atom": 14.36, "magnetic_order": "none", "dimensions_of_bonding": 3, "is_polar": true, "nearest_neighbours_Å": {"Cu–Cu": 2.45, "Cu–Ga": 2.45, "Ga–Ga": 2.45, "Nb–Cu": 2.85, "Nb–Nb": 2.86}, "neighbours": {"Nb1": "4 Nb (1 at 2.86, 1 at 3.07 and 2 at 3.09 Å), 5 Ga (2 at 2.88 and 3 at 2.89 Å) and 7 Cu at 2.89 to 2.95 Å", "Nb2": "5 Cu (2 at 2.85, 2 at 2.93 and 1 at 2.98 Å), 7 Ga (1 at 2.86, 2 at 2.90 and 4 at 2.91 Å) and 4 Nb (1 at 2.93, 1 at 3.07 and 2 at 3.09 Å)", "Cu1": "2 Cu at 2.46 Å, 4 Ga (2 at 2.47 and 2 at 2.48 Å) and 6 Nb at 2.93 to 2.98 Å [icosahedron]", "Cu2": "2 Ga at 2.45 and 2.58 Å, 4 Cu (1 at 2.45, 2 at 2.46 and 1 at 2.56 Å) and 6 Nb (2 at 2.85, 2 at 2.89 and 2 at 2.90 Å) [icosahedron]", "Ga1": "6 Cu (2 at 2.45, 2 at 2.47 and 2 at 2.58 Å) and 6 Nb (2 at 2.86 and 4 at 2.89 Å) [icosahedron]", "Ga2 and Ga3": "4 Ga at 2.45 to 2.57 Å, 2 Cu at 2.47 to 2.48 Å and 6 Nb at 2.88 to 2.91 Å [icosahedron]"}, "lowest_mixture_of_other_formulas": [{"formula": "Nb2CuGa3", "space_group": "Cmcm", "share_of_atoms": 0.4, "formation_energy_eV_per_atom": -0.398, "structure_is_from": "our own calculations"}, {"formula": "Nb3Ga2", "space_group": "P4/mbm", "share_of_atoms": 0.333, "formation_energy_eV_per_atom": -0.449, "structure_is_from": "the Materials Project"}, {"formula": "Cu", "share_of_atoms": 0.267}], "energy_above_that_mixture_meV_per_atom": 39}, "structure": {"cell": {"a": 7.887, "b": 5.018, "c": 8.709}, "sites": [["Nb", "4c", 0.1814, 0, 0], ["Nb", "4c", 0.3142, 0, 0.331], ["Cu", "4c", 0.2486, 0, 0.6675], ["Cu", "4d", 0, 0.2445, 0.2523], ["Ga", "2a", 0, 0, 0.4958], ["Ga", "2b", 0.5, 0, 0.8363], ["Ga", "4e", 0.5, 0.2448, 0.08]], "relaxed_in": "r²SCAN", "before_relaxation": {"source": "a calculated one from the Materials Project", "space_group": "Amm2", "cell": {"a": 7.928, "b": 5.047, "c": 8.766}, "sites": [["Nb", "4c", 0.1818, 0, 0], ["Nb", "4c", 0.3149, 0, 0.3318], ["Cu", "4c", 0.2488, 0, 0.6671], ["Cu", "4d", 0, 0.2444, 0.2518], ["Ga", "2a", 0, 0, 0.4951], ["Ga", "2b", 0.5, 0, 0.8371], ["Ga", "4e", 0.5, 0.2442, 0.0805]]}}, "notes_on_the_results": {"notes": ["The crystal lies 51 meV per atom above another structure of this formula, one from our own calculations in space group Cmcm. That structure has a formation energy of −0.321 eV per atom and 14.3 Å³ per atom, and is listed with 12 atoms in its primitive cell. On its own mesh of k-points, that structure's gap is zero in r²SCAN.", "No lower state came from starting with parallel or opposed spins."]}, "run_times": {"relaxation_and_ground_state": ["r²SCAN single point, 7 runs (12 atoms): from 17 s (180 k-points, light settings) to 46 s (480 k-points) on 4 vCPUs, summing to 3.5 min.", "r²SCAN single point, 5 runs (spin-polarised, light settings): from 15 s (12 atoms, 180 k-points) to 35 s (24 atoms, 96 k-points) on 16 vCPUs (AMD EPYC), summing to 2.1 min.", "r²SCAN relaxation (12 atoms, 240 k-points, 5 steps): 13 s on 16 vCPUs (AMD EPYC).", "r²SCAN single point with band energies (12 atoms, 288 k-points, bands at 233 k-points): 19 s on 16 vCPUs (AMD EPYC).", "Together these used 56 vCPU-minutes."]}}